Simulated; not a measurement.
{"formula": "Ta6CoAl2", "space_group": "P-62m", "property": "orbital make-up of the electronic states", "method": {"name": "r²SCAN, with Löwdin's projections of the states", "program": "our DFT code", "known_error": "In our tests on 61 crystals, our DFT code and VASP agreed within 0.05 eV on a centre and 1 point on a share nine times in ten, but another choice of orbitals often changes a share by 10 to 60% of itself, and typically moves a centre by 0.1 eV, or by 0.3 for an early metal's d and 0.7 for a metal's p."}, "notes": ["Our DFT code projects the states on free atoms' orbitals, made orthogonal by Löwdin's method, and our own script averages over energy, so counts and shares are approximate.", "A shell's centre is the mean energy of the middle 80% of its filled states, over all its element's atoms, and its marks are the means around their 10% and 90% points. Its count includes its share of the bonds, so a formally empty shell has one too.", "Energies are from the Fermi level, and states are counted down to −12 eV, or −17 for Ta 5d and Al 3p. A shell may have gaps between its marks, so its centre is a mean and needn't be a level. Weight in a distant band can pull a mark far out, and the centre too.", "Densities of states are of both spins, and are converged to about 5%, except beside narrow peaks and in dips. Those at the Fermi level are averaged over about 0.1 eV, so beside a steep edge they take in its tail.", "The rest of the states lies in shells that aren't named, such as most elements' outer s, or in no orbital, as between the atoms. Most metals' empty p shells aren't projected on, so their neighbours' counts and shares take in part of that weight.", "These states are calculated without spin–orbit coupling, which would split Ta 5d.", "The remaining notes are on the crystal's structure and ground state.", "r²SCAN puts the magnetic metals Cr, Fe and Co too low in energy beside many of their compounds, so one that has been made can seem unstable, most of all where that element is among its competing phases."], "values": {"filled_shells": {"Ta 5d": {"electrons_per_atom": 4.0, "centre_eV": -2.19, "lower_mark_eV": -4.7, "upper_mark_eV": -0.6}, "Co 3d": {"electrons_per_atom": 7.8, "centre_eV": -2.6, "lower_mark_eV": -3.8, "upper_mark_eV": -1.0}, "Al 3p": {"electrons_per_atom": 2.4, "centre_eV": -2.92, "lower_mark_eV": -6.1, "upper_mark_eV": -0.9}}, "states_at_the_fermi_level_per_eV_per_atom": 0.48, "mean_states_per_eV_per_atom_in_ranges_from_the_fermi_level": {"−1.5 to 0 eV": 0.91, "−0.3 to 0 eV": 0.52, "0 to 0.3 eV": 0.53, "0 to 1.5 eV": 0.68}, "shares_at_the_fermi_level_percent": {"Ta 5d": 76, "Co 3d": 12, "Al 3p": 5, "the rest": 7}, "states_at_the_fermi_level_per_eV_per_atom_of_its_element": {"Ta 5d": 0.55, "Co 3d": 0.52, "Al 3p": 0.099}}, "structure": {"cell": {"a": 7.222, "c": 3.311}, "sites": [["Ta", "3f", 0.4053, 0, 0], ["Ta", "3g", 0.7481, 0, 0.5], ["Co", "1a", 0, 0, 0], ["Al", "2d", "1/3", "2/3", 0.5]], "relaxed_in": "r²SCAN", "starting_structure": "a calculated one from the Alexandria database"}, "ground_state": {"method": "r²SCAN", "program": "our DFT code", "energy_above_hull_meV_per_atom": 62, "magnetic_order": "none"}, "notes_on_the_results": {"notes": ["Within 1.5 eV of the Fermi level the density of states, per eV and atom and averaged over about 0.1 eV, is highest (1.55) at −0.95 eV. It stays above half of that from −2.43 to −0.58 eV, which reaches beyond those 1.5 eV. Within 1.5 eV of the Fermi level it is lowest (0.44) at +0.75 eV."]}, "run_times": {"this_property": ["Our DFT code, r²SCAN single point with density of states (9 atoms, 396 k-points, 2,420-point k-mesh for the density of states): 21 s on 16 vCPUs (AMD EPYC)."]}}